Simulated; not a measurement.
{"material": "Au/Ir", "family": "boundaries between two metals", "design": {"metal": "Au", "partner": "Ir"}, "subject": "The boundary between the closest-packed planes of two metals", "method": "The DFT code: r²SCAN with PAW at 420 eV and Gaussian smearing of 0.2 eV, extrapolated to none, with Fe, Co and Ni ferromagnetic. A periodic stack has five closest-packed layers of each metal, in the smallest cell of any rotation that matches within 3%, or else 5%. The learned potential PET-OMat picks the best of 16 translations and sets the stack's period, and DFT then relaxes the atoms. Co is fcc. The clean faces are slabs of eight layers.", "check_against_measurements": {"summary": "Seven pairs were compared with values from hot multilayers and particles: Ag/Ni (0.76 J/m² for epitaxial layers, Josell 1993, or 0.44, Lewis 2000, while ours is turned by 30°), Ag/Co and Ag/Fe (An 2002 and 2003), Al/Pb (Shi 2002), Cu/Co (Watanabe 2008), Cu/Fe (0.52 to 3.3, Monzen 2002 and others) and Cu/Mo (only the geometric mean of an estimate of 0.5 to 2.0, Yeom 2024). The change between two pairs was 0.19 J/m² off, against 0.51 for predicting no change, but for the two pairs that were measured lowest, ours were 4.0 and 2.1 times the values for the same planes. No pair with Au or an hcp metal was checked, and nor was the work of separation.", "properties": {"energy of the boundary between the two metals": {"bar": "missed, with an error of 0.58 in the logarithm of the ratio between two pairs, against a bar of 0.45 and 1.07 for predicting no change, though it met an easier bar of 0.30 J/m² in their difference", "least_change_taken_as_resolved": "0.3 J/m²"}}}, "limits": "The boundary is abrupt, clean and at 0 K, and whether the two metals would mix or react there isn't tested. Its rotation is the one that gives a small cell, which needn't be the lowest in energy, and a real film may choose another. The result is the mean of the stack's two boundaries.", "values": [{"property": "energy of the boundary between the two metals", "value": 1.034, "unit": "J/m²"}, {"property": "work of separation", "value": 2.357, "unit": "J/m²"}], "report": "Au is fcc, with neighbours 2.916 Å apart in its (111) plane, whose clean face costs 0.87 J/m².\nIr is fcc, with neighbours 2.718 Å apart in its (111) plane, whose clean face costs 2.52 J/m².\nThe joint's cell sets 12 Au against 13 Ir in each of five layers. To fit, their closest-packed rows are turned 16° apart, and they share a mismatch of 3.0%. The learned potential PET-OMat found and first relaxed its structure, and r²SCAN in the DFT code relaxed its atoms further if its forces asked for that. The stack's period is the potential's, and DFT's stress corrects the energy for it.\nAt 0 K the boundary costs 1.03 J/m² over the equally strained crystals. Parting it into the two unstrained, clean faces takes 2.36 J/m².", "cells": [{"cell": "periodic stack of the two metals", "k_mesh": [4, 4, 2], "energy_eV": -1566464.645822183, "stress_GPa": [[5.0086, 0.0763, -0.0335], [0.0763, 4.9325, 0.0284], [-0.0335, 0.0284, 0.0133]], "total_site_moment_bohr_magnetons": 0.0, "start_made_by": "relaxation in the learned potential PET-OMat", "start_angstrom": {"symbols": ["Au", "Au", "Au", "Au", "Au", "Au", "Au", "Au", "Au", "Au", "Au", "Au", "Au", "Au", "Au", "Au", "Au", "Au", "Au", "Au", "Au", "Au", "Au", "Au", "Au", "Au", "Au", "Au", "Au", "Au", "Au", "Au", "Au", "Au", "Au", "Au", "Au", "Au", "Au", "Au", "Au", "Au", "Au", "Au", "Au", "Au", "Au", "Au", "Au", "Au", "Au", "Au", "Au", "Au", "Au", "Au", "Au", "Au", "Au", "Au", "Ir", "Ir", "Ir", "Ir", "Ir", "Ir", "Ir", "Ir", "Ir", "Ir", "Ir", "Ir", "Ir", "Ir", "Ir", "Ir", "Ir", "Ir", "Ir", "Ir", "Ir", "Ir", "Ir", "Ir", "Ir", "Ir", "Ir", "Ir", "Ir", "Ir", "Ir", "Ir", "Ir", "Ir", "Ir", "Ir", "Ir", "Ir", "Ir", "Ir", "Ir", "Ir", "Ir", "Ir", "Ir", "Ir", "Ir", "Ir", "Ir", "Ir", "Ir", "Ir", "Ir", "Ir", "Ir", "Ir", "Ir", "Ir", "Ir", "Ir", "Ir", "Ir", "Ir", "Ir", "Ir"], "cell": [[9.951755, 0.0, 0.0], [4.975878, 8.618473, 0.0], [-0.778775, -0.946959, 23.461215]], "positions": [[12.35663, 7.350991, -0.078569], [11.611942, 5.798657, 2.411831], [10.73811, 4.354143, 4.845954], [12.409526, 7.224432, 7.336486], [11.526318, 5.708035, 9.789917], [9.996579, 5.832375, 0.054636], [9.107336, 4.335831, 2.415302], [8.26177, 2.905973, 4.808276], [9.911048, 5.798997, 7.358098], [8.996308, 4.447982, 9.787951], [10.051754, 2.901578, -0.146148], [9.107918, 1.48085, 2.276974], [8.291901, 0.038154, 4.823888], [9.897792, 2.92931, 7.327616], [9.136923, 1.584808, 9.792982], [7.453316, 7.147111, 0.047104], [6.621105, 5.776418, 2.402308], [5.781068, 4.351144, 4.757593], [7.428104, 7.250388, 7.354105], [6.433252, 5.814043, 9.720833], [7.594967, 4.342807, -0.071137], [6.612696, 2.90486, 2.29625], [5.787661, 1.472513, 4.779947], [7.420173, 4.378763, 7.250006], [6.573839, 3.008905, 9.600101], [7.423703, 1.580045, -0.15361], [6.640188, 0.05056, 2.393696], [5.804299, -1.398337, 4.894213], [7.444743, 1.482666, 7.242696], [6.659021, 0.18088, 9.723488], [5.032206, 5.711771, -0.138811], [4.130593, 4.356591, 2.290309], [3.266208, 2.932721, 4.75161], [4.932895, 5.818335, 7.233237], [4.029841, 4.32495, 9.595964], [4.867444, 2.889099, -0.152133], [4.110433, 1.489463, 2.37825], [3.282707, 0.06152, 4.866781], [4.930501, 2.928466, 7.144374], [4.160922, 1.46781, 9.606249], [4.889504, 0.072824, 0.037379], [4.134534, -1.391858, 2.502738], [3.290645, -2.816747, 4.89466], [4.954395, 0.048139, 7.266226], [4.190388, -1.347985, 9.796835], [2.505598, 4.454155, -0.143552], [1.632445, 2.930805, 2.306969], [0.778943, 1.49559, 4.819741], [2.429695, 4.357874, 7.232576], [1.667935, 2.809884, 9.722533], [2.394987, 1.358356, -0.080896], [1.622172, 0.053197, 2.404054], [0.809113, -1.372199, 4.842064], [2.424195, 1.48701, 7.249963], [1.634947, -0.039644, 9.800103], [-0.084039, -0.045289, -0.150677], [-0.831427, -1.392055, 2.314967], [-1.667169, -2.819587, 4.796861], [-0.042059, 0.054902, 7.368624], [-0.994339, -1.359339, 9.793763], [17.559943, 15.10559, 12.197126], [16.386377, 14.008085, 14.349656], [15.244078, 12.88449, 16.560396], [17.540669, 15.094806, 18.76549], [16.375314, 13.965414, 20.90414], [16.790236, 12.477816, 12.203246], [15.624438, 11.351205, 14.343196], [14.479895, 10.23532, 16.55384], [16.778587, 12.437154, 18.758785], [15.604673, 11.338002, 20.910408], [16.002147, 9.828147, 12.175839], [14.859197, 8.691868, 14.328044], [13.708344, 7.591839, 16.554153], [16.018331, 9.801153, 18.763799], [14.885998, 8.715458, 20.932074], [14.86007, 14.434706, 12.176847], [13.724159, 13.327375, 14.350964], [12.565155, 12.223086, 16.556361], [14.861736, 14.422128, 18.756451], [13.686243, 13.335664, 20.88625], [14.086542, 11.761517, 12.197548], [12.947736, 10.664256, 14.344918], [11.796728, 9.575021, 16.560072], [14.083878, 11.774153, 18.764703], [12.913108, 10.692465, 20.930981], [13.302911, 9.111378, 12.17566], [12.171173, 8.025304, 14.344772], [11.030351, 6.92249, 16.563616], [13.329501, 9.135041, 18.781023], [12.187535, 7.997895, 20.933503], [12.198519, 13.742714, 12.205795], [11.046171, 12.66629, 14.353898], [9.883027, 11.569462, 16.545417], [12.167242, 13.77888, 18.754735], [11.01518, 12.702406, 20.902054], [11.397394, 11.103098, 12.223399], [10.258343, 10.00989, 14.354782], [9.118197, 8.913415, 16.554058], [11.405536, 11.128624, 18.763676], [10.281137, 10.004085, 20.909709], [10.614623, 8.471019, 12.203488], [9.493417, 7.357707, 14.351354], [8.353361, 6.257557, 16.562869], [10.661439, 8.46643, 18.766103], [9.511639, 7.339578, 20.885764], [9.527459, 13.108232, 12.221609], [8.35154, 12.022999, 14.352211], [7.205952, 10.904558, 16.544441], [9.48886, 13.118001, 18.757724], [8.353497, 12.009808, 20.931899], [8.727616, 10.485837, 12.223198], [7.576076, 9.36045, 14.343014], [6.43971, 8.252043, 16.548194], [8.743526, 10.469236, 18.757377], [7.623803, 9.354852, 20.904581], [7.956799, 7.822252, 12.198541], [6.831371, 6.698335, 14.34508], [5.671196, 5.603818, 16.552104], [7.979516, 7.816611, 18.754494], [6.840127, 6.723325, 20.884542], [5.323605, 7.134189, 12.17721], [4.153224, 6.052492, 14.343776], [2.992181, 4.942418, 16.547938], [5.289548, 7.162903, 18.763431], [4.151301, 6.063706, 20.910028]]}, "relaxed_by_dft_angstrom": {"symbols": ["Au", "Au", "Au", "Au", "Au", "Au", "Au", "Au", "Au", "Au", "Au", "Au", "Au", "Au", "Au", "Au", "Au", "Au", "Au", "Au", "Au", "Au", "Au", "Au", "Au", "Au", "Au", "Au", "Au", "Au", "Au", "Au", "Au", "Au", "Au", "Au", "Au", "Au", "Au", "Au", "Au", "Au", "Au", "Au", "Au", "Au", "Au", "Au", "Au", "Au", "Au", "Au", "Au", "Au", "Au", "Au", "Au", "Au", "Au", "Au", "Ir", "Ir", "Ir", "Ir", "Ir", "Ir", "Ir", "Ir", "Ir", "Ir", "Ir", "Ir", "Ir", "Ir", "Ir", "Ir", "Ir", "Ir", "Ir", "Ir", "Ir", "Ir", "Ir", "Ir", "Ir", "Ir", "Ir", "Ir", "Ir", "Ir", "Ir", "Ir", "Ir", "Ir", "Ir", "Ir", "Ir", "Ir", "Ir", "Ir", "Ir", "Ir", "Ir", "Ir", "Ir", "Ir", "Ir", "Ir", "Ir", "Ir", "Ir", "Ir", "Ir", "Ir", "Ir", "Ir", "Ir", "Ir", "Ir", "Ir", "Ir", "Ir", "Ir", "Ir", "Ir"], "cell": [[9.951755, 0.0, 0.0], [4.975878, 8.618473, 0.0], [-0.778775, -0.946959, 23.461215]], "positions": [[12.363327, 7.321673, -0.052316], [11.607725, 5.792437, 2.418138], [10.736976, 4.356614, 4.839831], [12.411293, 7.226794, 7.31475], [11.538563, 5.730587, 9.754563], [9.973183, 5.819617, 0.063175], [9.101573, 4.339232, 2.420123], [8.259099, 2.907829, 4.801596], [9.910798, 5.796585, 7.326358], [9.022158, 4.422, 9.750286], [10.039505, 2.900751, -0.12867], [9.103689, 1.482095, 2.290652], [8.289364, 0.039952, 4.824879], [9.89744, 2.923946, 7.303911], [9.133543, 1.57113, 9.776642], [7.456479, 7.178355, 0.061262], [6.616292, 5.787206, 2.415799], [5.778122, 4.354486, 4.768223], [7.424705, 7.246257, 7.325783], [6.469063, 5.797195, 9.693686], [7.563777, 4.359984, -0.044514], [6.614142, 2.908929, 2.321858], [5.784064, 1.473029, 4.784891], [7.422979, 4.368612, 7.232204], [6.576704, 2.979037, 9.585737], [7.428551, 1.573795, -0.136772], [6.639347, 0.047174, 2.4069], [5.802972, -1.398913, 4.879789], [7.438766, 1.47612, 7.228234], [6.633901, 0.160581, 9.697308], [5.011141, 5.735384, -0.10269], [4.128792, 4.358573, 2.319755], [3.263864, 2.935113, 4.765944], [4.937646, 5.816318, 7.227367], [4.059521, 4.338256, 9.583965], [4.893269, 2.898049, -0.114166], [4.117213, 1.492445, 2.395226], [3.282511, 0.06289, 4.862067], [4.929576, 2.925989, 7.139937], [4.139557, 1.478979, 9.593153], [4.918354, 0.060396, 0.052769], [4.133818, -1.389109, 2.506891], [3.288103, -2.818327, 4.879058], [4.946261, 0.04381, 7.251409], [4.165633, -1.359157, 9.76046], [2.495595, 4.42817, -0.10763], [1.628176, 2.928683, 2.332053], [0.777177, 1.496695, 4.821543], [2.431805, 4.363128, 7.22745], [1.670385, 2.836327, 9.698229], [2.424403, 1.379086, -0.050903], [1.624381, 0.061201, 2.419125], [0.807169, -1.371452, 4.845791], [2.423877, 1.489856, 7.238697], [1.631238, -0.034643, 9.783507], [-0.074821, -0.031968, -0.130418], [-0.834181, -1.386639, 2.342586], [-1.670587, -2.82023, 4.806318], [-0.040738, 0.055191, 7.356217], [-0.980641, -1.360362, 9.776825], [17.552271, 15.104412, 12.198825], [16.388084, 14.008299, 14.347161], [15.244932, 12.886889, 16.559453], [17.540103, 15.096308, 18.763202], [16.382201, 13.975298, 20.901867], [16.782966, 12.469757, 12.206199], [15.624762, 11.34864, 14.344973], [14.480097, 10.236318, 16.5533], [16.776709, 12.436494, 18.760869], [15.612337, 11.340328, 20.909256], [16.00383, 9.824936, 12.180277], [14.859219, 8.692643, 14.329626], [13.708994, 7.590038, 16.554733], [16.014563, 9.798089, 18.761887], [14.88251, 8.712298, 20.927748], [14.859684, 14.435292, 12.175396], [13.723536, 13.328506, 14.348158], [12.564016, 12.223273, 16.55746], [14.862172, 14.427548, 18.754916], [13.700396, 13.337011, 20.884686], [14.089187, 11.771612, 12.198311], [12.950577, 10.669431, 14.343088], [11.796488, 9.574424, 16.558883], [14.087823, 11.773462, 18.764227], [12.917392, 10.692055, 20.925164], [13.306556, 9.114171, 12.18032], [12.174436, 8.028225, 14.346171], [11.030518, 6.921918, 16.564566], [13.329782, 9.133594, 18.77833], [12.184859, 8.001862, 20.928131], [12.194078, 13.755155, 12.208289], [11.043463, 12.668809, 14.354154], [9.882433, 11.569652, 16.546498], [12.16977, 13.776141, 18.753849], [11.019259, 12.689527, 20.899593], [11.405411, 11.116429, 12.223129], [10.262989, 10.010981, 14.354265], [9.118603, 8.91328, 16.553994], [11.408769, 11.126234, 18.762205], [10.273262, 10.010051, 20.908935], [10.627392, 8.46987, 12.206068], [9.494395, 7.358398, 14.347654], [8.354892, 6.256786, 16.561527], [10.659656, 8.471007, 18.7663], [9.502003, 7.352301, 20.884725], [9.513023, 13.107843, 12.22304], [8.351131, 12.017455, 14.352994], [7.206774, 10.90448, 16.54347], [9.489602, 13.11646, 18.759936], [8.35326, 12.01002, 20.932518], [8.7349, 10.474108, 12.223055], [7.577604, 9.355431, 14.341825], [6.440767, 8.251991, 16.549113], [8.74289, 10.467953, 18.760587], [7.609466, 9.356481, 20.902224], [7.963367, 7.816714, 12.199294], [6.828405, 6.700013, 14.345719], [5.673323, 5.603179, 16.550605], [7.974363, 7.815418, 18.753674], [6.83196, 6.709825, 20.884977], [5.319775, 7.134484, 12.182442], [4.149413, 6.052758, 14.343658], [2.99241, 4.939517, 16.548634], [5.286775, 7.156832, 18.765023], [4.148211, 6.055231, 20.909911]]}}], "run_times": ["r²SCAN equation of state in the DFT code, 2 runs (1 atoms): 7 to 14 s each on 16 vCPUs (AMD EPYC, Intel Xeon).", "search for the joint's structure with the learned potential PET-OMat (125 atoms): 130 s on 16 vCPUs (AMD EPYC).", "r²SCAN relaxation (125 atoms): 694 s on 60 vCPUs (AMD EPYC).", "r²SCAN energy of the strained crystal, 4 runs (1 atoms): 8 to 20 s each on 16 vCPUs (AMD EPYC, Intel Xeon).", "r²SCAN relaxation, 2 runs (8 atoms): 13 to 24 s each on 16 vCPUs (AMD EPYC, Intel Xeon)."]}